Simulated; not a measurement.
{"formula": "Ag3FeV2O8", "space_group": "C2/c", "property": "electronic permittivity and Born charges", "method": {"name": "HSE06 perturbation theory, with the ions held, on the structure from r²SCAN+U (U = 2.5 eV on Fe and 1 eV on V), in its magnetic order and averaged over that order's domains", "program": "dft", "known_error": "In our tests of HSE06 on 15 magnetic insulators, beside four in which it gave no value or didn't finish, the electronic permittivity was typically 6% from the measured one, and no crystal's mean error was much over 10%, except in two compounds of Eu, whose values were 20 and 51% too high."}, "notes": ["The indices and the reflectance, at normal incidence, hold well below the gap and above the vibrations, and the polarisability is by Clausius and Mossotti's relation. A single permittivity is a mean over directions, and the single index and the reflectance follow from the mean electronic permittivity. The principal indices are listed lowest first, and the birefringence is their spread.", "Tensors have x along a and y in the plane of a and b, and a Born tensor is that of the atom at its site's listed position, with a row for each direction of the field. An element's sites are numbered in the structure's order.", "The structure's stability wasn't tested in HSE06.", "The remaining notes are on the crystal's structure and ground state.", "In our tests on oxides, the gap in r²SCAN with a U missed measured ones by 0.5 eV on average, and was about as often too wide as too narrow.", "r²SCAN+U can choose the wrong magnetic order, or give one to a crystal that really has none."], "values": {"electronic_permittivity": 4.91, "refractive_index": 2.22, "principal_refractive_indices": [2.212, 2.212, 2.226], "birefringence": 0.014, "reflectance_below_the_gap": 0.143, "electronic_polarisability_Å3_per_formula_unit": 24.3, "electronic_permittivity_tensor": [[4.95, 0, 0.01], [0, 4.89, 0], [0.01, 0, 4.89]], "born_charges_e": [{"site": "Ag1", "mean": 1.32, "tensor": [[1.1, 0, 0.25], [0, 1.43, 0], [0.32, 0, 1.44]]}, {"site": "Ag2", "mean": 1.33, "tensor": [[1.2, 0.09, 0.01], [-0.04, 1.28, -0.08], [0.04, 0.12, 1.52]]}, {"site": "Fe", "mean": 4.79, "tensor": [[5.56, 0.31, 0.22], [-0.52, 4.8, -1.3], [-0.2, 0.87, 4.01]]}, {"site": "V", "mean": 4.59, "tensor": [[4.93, -0.12, -0.16], [0.08, 4.6, -0.1], [-0.21, -0.38, 4.23]]}, {"site": "O1", "mean": -2.33, "tensor": [[-2.46, -1.36, 0.05], [-1.34, -2.97, 0.31], [0.16, 0.16, -1.56]]}, {"site": "O2", "mean": -2.26, "tensor": [[-1.81, -1.25, 0.87], [-1.16, -2.72, 1.13], [0.93, 1.5, -2.26]]}, {"site": "O3", "mean": -2.44, "tensor": [[-4.14, 0.45, -1.15], [0.6, -1.61, 0.18], [-1.06, -0.08, -1.55]]}, {"site": "O4", "mean": -1.95, "tensor": [[-1.04, 0.18, 0.14], [0.14, -1.69, -1.0], [0.08, -1.12, -3.11]]}]}, "structure": {"cell": {"a": 9.834, "b": 5.068, "c": 14.479, "beta": 95.15}, "sites": [["Ag", "4e", 0, 0.0375, 0.25], ["Ag", "8f", 0.1575, 0.444, 0.6484], ["Fe", "4a", 0, 0, 0], ["V", "8f", 0.1674, 0.4645, 0.8972], ["O", "8f", 0.0562, 0.1914, 0.8851], ["O", "8f", 0.1094, 0.3227, 0.4751], ["O", "8f", 0.1658, 0.1398, 0.0734], ["O", "8f", 0.1647, 0.3708, 0.2952]], "relaxed_in": "r²SCAN+U (U = 2.5 eV on Fe and 1 eV on V)", "starting_structure": "a measured one from the Crystallography Open Database"}, "ground_state": {"method": "r²SCAN+U", "program": "dft", "energy_above_hull_meV_per_atom": 0, "magnetic_order": "antiferromagnetic"}, "run_times": {"this_property": ["HSE06 single point (56 atoms, 6 k-points, spin-polarised): 1.8 min on 16 vCPUs (Intel Xeon).", "HSE06 DFPT permittivity and Born charges with their ground state (56 atoms, 6 k-points, further k-points of its own for the field's response, spin-polarised): 36 min on 32 vCPUs (Intel Xeon).", "Together these used 20 vCPU-hours."]}}